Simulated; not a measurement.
{"film": "hydrogenated amorphous carbon (a-C:H) with 36% H", "gas": "NO", "method": "Plane-wave PAW DFT in VASP 6.6.1, at Γ, in fixed periodic cells with one neutral molecule or atom of the gas. The learned potential PET-MAD-S 1.6, with D3, proposed the sites and paths, and chose the optimiser's steps. It knows no spin, so it was shown N₂ in place of NO. The search can therefore miss places where NO takes an electron from the film or reacts with it. Any structure here was then relaxed on r²SCAN+rVV10's own forces, with a cutoff of 400 eV and VASP's standard PAW datasets for most non-metals. Those settings also gave the vibrations, and leave multiple bonds such as N₂'s about 1% too long. Energies are single points at those structures, with more accurate datasets and a cutoff of 600 eV, in r²SCAN+rVV10, rev-vdW-DF2, PBE0-D3(BJ) and r²SCAN. The last lacks long-range dispersion, and any of them may prefer another site or path than the first's. NO is held in its doublet, and DFT tried it both ways round at each proposed place. Energies have no zero-point or thermal term, unless they say so.", "cells": "The film is modelled by 5 periodic cells, with no surface, which were chosen from 12 for a low energy and a wide gap. Each was built from chosen groups, with no dangling bond, by Wooten, Winer and Weaire's bond switching on our own rough springs, at a chosen 1.75 g/cm³, so its chemistry is assumed, and a deposited film has more defects. The learned potential PET-MAD-S 1.6 then relaxed each, with or without a brief anneal, and kept whichever of 20 or more local disturbances lowered it, and r²SCAN+rVV10 relaxed it to zero stress. This case tried 5 of them, with their atoms relaxed again in VASP.", "check_against_measurements": "This case has no verdict of its own. r²SCAN+rVV10's medians, with zero-point energy, were compared with measurements by marks that were set beforehand. Plain, melt-quenched amorphous SiO₂ passes, against silica glass. For He, Ne, H₂, O₂, Ar and N₂ the barriers to diffusion are off by 0.11 eV (14%) on average, and the permeabilities, at 200 to 1,000 °C, by a factor of 5. With Kr too, the permeabilities' activation energies are off by 0.16 eV (19%). Ar's barriers are too high, and O₂'s and N₂'s too low. SiO₂ of ordinary density that was built by bond switching is too open: its permeabilities are about 30 times too high, and their activation energies just miss their mark of 25%. A looser set of four barriers to diffusion, whose real films may differ from these cells, is off by 44%, and misses its mark of 35%. He's in amorphous ZrSiO₄ is within 1%, and water's is too low by under 10% in SiO₂ and by about a quarter in porous SiCOH, but H₂'s in hydrogenated carbon is six times too high. Against membranes that probably have pores or defects, with no mark, the activation energies of He and H₂ in SiC:H are six to eight times too high, and in the most methylated SiCOH, He's is about 20% too high and CO₂'s a third of the measured one. So a deposited film may pass a gas far more easily than these cells do.", "known_errors": "These are of the barrier to permeation in r²SCAN+rVV10, with percentages of the values' mean size. A case's cells scatter by 0.42 eV (37%) on average, as a standard deviation, so a median of five is itself rough. In cells of 22 films, nearly all of light elements, eight k-points or single points in a second code (our DFT code) each moved it by under 0.01 eV (under 1%) on average. Relaxing at the final settings moved it by 0.02 eV (1%), mostly through one cell that fell by a fifth. In the learned potential, eight copies of the cell with one molecule lowered it by 0.04 eV (3%) on average, and by up to 0.12 eV, in the 20 that converged. A harder search from another seed gave the same value, to 0.03 eV, in 24 of 28 cells, a lower one in two, a higher one in one, and no path in one. ", "film_alone": {"atoms_in_a_cell": {"C": 96, "H": 54}, "density_g_per_cm3": 1.79, "median_gap_at_Γ_eV": {"r²SCAN+rVV10": 2.04, "rev-vdW-DF2": 1.89, "PBE0-D3(BJ)": 3.52, "r²SCAN": 2.05}}, "definitions": "A cell's path is the lowest that was found on which the gas can go on without end, in any one direction, through the periodic film. A window is a narrow place between two voids, and a top is a maximum of the energy along a path. The barrier to permeation is the highest top's energy minus the free gas's, and is negative where the whole path lies below that. The barrier to diffusion is that top's energy minus the cell's lowest site's, for a gas that has come to equilibrium among the sites. The gas has to stay whole, with no new covalent bond, though it may bind to a metal's ion, and H₂O, NH₃, HF and H₂ to any cation. Nothing here includes pinholes, cracks, grain boundaries, pores wider than a cell or transport after a reaction, any of which can carry far more in a real film. The potential searched the windows, dropping any hop in which the gas reacts, and it alone shows that a path joins up. DFT converged those of its tops that could be the highest, and their rivals, and then relaxed to both sides of the highest. A ring is a loop of the film's bonds at that top. The gas is followed in straight lines from the top to the minima on both sides, and may cross the smallest ring well before or after the top, which counts only if that ring is still whole. A larger ring is also named if one was found around the gas at the top. A top's lowest vibration is taken for the one along the path, and is left out. The gas's vibrations are harmonic, with the film held. One whose force constant is negative or under 0.05 eV/Å² is listed as soft, and is raised to that wherever it's used. The film's strain energy is that of its atoms as they stand, with the gas taken away, minus the relaxed film's. Two of the film's atoms count as bonded up to 0.33 Å beyond their covalent radii's sum, but not a metal to a metal, Si or Ge, nor two cations that only share an edge. A bond is listed as broken or made only if their distance also changes by more than 0.5 Å.", "cells_with_a_value": 5, "doubts": ["Some of these results are doubtful; see the notes after them."], "median_barrier_to_permeation_eV": {"r²SCAN+rVV10": 1.21, "rev-vdW-DF2": 1.27, "PBE0-D3(BJ)": 1.38, "r²SCAN": 1.5}, "methods_with_dispersion_agree_on_that": {"on_the_sign": true, "spread_eV": 0.17, "as_a_percent_of_r²SCAN+rVV10's": 14}, "median_barrier_to_diffusion_eV": {"r²SCAN+rVV10": 1.34, "rev-vdW-DF2": 1.38, "PBE0-D3(BJ)": 1.37, "r²SCAN": 1.34}, "r²SCAN+rVV10's_medians_with_the_gas's_zero-point_energy_eV": {"permeation": 1.27, "diffusion": 1.35}, "rough_permeability": {"about": "By transition-state theory at each cell's highest top alone: (kT/h) × (q_top/q_gas) × exp(−E/kT) × L²/(3V) ÷ RT. E is the barrier to permeation with no zero-point energy, L the path's repeat and V the cell's volume. q_top is the partition function of the gas's vibrations there, less the lowest, and q_gas the free ideal gas's in a unit volume, both from the bottoms of their wells. Every method takes r²SCAN+rVV10's vibrations. For a dilute gas, the flux through a film is this times the difference in pressure, divided by the thickness. It leaves out other paths and tops, tunnelling, the film's own motion and any change in the film on heating. It's therefore uncertain by a power of ten at best, and by many where the barrier is high, the film is cold or the cells differ. At 25 °C the median cell's lowest site would be half full at about 1e5 Pa, above which the gas isn't dilute and this may not hold.", "median_log10_of_mol_per_m_s_Pa": {"25 °C": {"r²SCAN+rVV10": -36.9, "rev-vdW-DF2": -37.9, "PBE0-D3(BJ)": -39.8, "r²SCAN": -41.7}, "200 °C": {"r²SCAN+rVV10": -29.0, "rev-vdW-DF2": -29.7, "PBE0-D3(BJ)": -30.8, "r²SCAN": -32.0}, "400 °C": {"r²SCAN+rVV10": -24.9, "rev-vdW-DF2": -25.4, "PBE0-D3(BJ)": -26.2, "r²SCAN": -27.1}}, "r²SCAN+rVV10's_in_each_cell": {"25 °C": [-40.0, -28.2, -42.0, -36.9, -31.3], "200 °C": [-31.1, -23.3, -32.4, -29.0, -25.4], "400 °C": [-26.5, -20.8, -27.5, -24.9, -22.3]}}, "by_cell": {"cell 1": {"search": "The potential tried 72 windows and relaxed 30 hops among 21 sites, in 21,774 force calls. The path repeats after 10.3 Å. DFT was run at 1 of its 5 tops, and at 0 of rival paths. It found a dip beside the highest, and so searched on beyond that.", "highest_top": {"energy_above_the_free_gas_eV": {"r²SCAN+rVV10": 1.38, "rev-vdW-DF2": 1.39, "PBE0-D3(BJ)": 1.6, "r²SCAN": 1.68}, "r²SCAN+rVV10": {"it_is": "a converged saddle", "zero-point_energy_above_the_free_gas's_eV": 0.05, "gas's_wavenumbers_per_cm": [200, 230, 260, 350, 1790], "gas's_bonds_Å": [1.181], "nearest_contacts_Å": "N···H 1.98, O···H 2.04, O···H 2.13, O···H 2.18, N···H 2.24, N···C 2.31", "gas's_Bader_charge": -0.2, "gas's_share_of_its_free_spin": 0.92, "from_its_centre_to_the_untouched_film's_nearest_atom_Å": 1.46, "film's_largest_move_Å": "H 0.63", "film's_strain_energy_eV": 0.64, "film's_bonds_changed": "none", "gas's_atoms_from_its_centre_Å": "N 0.47 0.40 -0.12; O -0.41 -0.35 0.10", "film's_atoms_within_4_Å_of_that_centre": "H 0.22 1.16 1.69; H 0.99 -1.36 1.19; H -0.86 2.07 0.55; C 1.95 -0.91 1.07; H -2.11 0.02 -1.21; H -1.79 -0.08 1.71; C -1.59 0.71 -1.86; C -0.43 0.24 -2.60; C 2.66 -1.19 -0.03; C 0.19 -0.97 -2.75; C 0.87 -2.62 -1.18; C -0.08 -2.21 -2.04; C 0.36 1.36 2.74; H 0.77 2.95 -0.54; H -0.58 -1.68 2.63; C -1.78 2.60 0.75; C -1.83 2.03 -1.77; C -2.06 0.63 2.50; C 2.29 -2.12 -1.19; C 2.47 -0.25 2.31; H -2.91 -1.87 -0.36; C 0.35 1.24 -3.29; H 0.69 -3.49 -0.58; H 0.94 -3.11 1.64; C 1.84 1.02 3.00; C -0.86 0.80 3.52; C -2.49 1.97 1.93; H 3.65 -0.74 -0.09; H 0.29 2.45 2.83; C -2.59 2.66 -0.59; C 1.50 -0.86 -3.51"}}, "barrier_to_diffusion_eV": {"r²SCAN+rVV10": 1.72, "rev-vdW-DF2": 1.68, "PBE0-D3(BJ)": 1.73, "r²SCAN": 1.74}, "the_step_across_that_top_in_r²SCAN+rVV10": {"gas's_move_Å": 3.0, "film's_largest_move_Å": 0.7, "smallest_ring_found_that_the_gas_passes_through": "C₁₇", "top_above_the_minima_on_its_two_sides,_at_the_relaxations'_settings_eV": [0.34, 0.96]}}, "cell 2": {"search": "The potential tried 72 windows and relaxed 34 hops among 33 sites, in 29,458 force calls. The path repeats after 18.3 Å. DFT was run at 3 of its 7 tops, and at 1 of rival paths. It found a dip beside the highest, and so searched on beyond that.", "highest_top": {"energy_above_the_free_gas_eV": {"r²SCAN+rVV10": 0.73, "rev-vdW-DF2": 0.83, "PBE0-D3(BJ)": 0.87, "r²SCAN": 1.01}, "r²SCAN+rVV10": {"it_is": "a converged saddle", "zero-point_energy_above_the_free_gas's_eV": 0.05, "gas's_wavenumbers_per_cm": [120, 180, 240, 320, 1870], "gas's_bonds_Å": [1.173], "nearest_contacts_Å": "N···H 1.81, O···H 2.05, O···H 2.07, O···H 2.10, O···H 2.30, O···H 2.38", "gas's_Bader_charge": -0.12, "gas's_share_of_its_free_spin": 0.96, "from_its_centre_to_the_untouched_film's_nearest_atom_Å": 1.7, "film's_largest_move_Å": "H 0.21", "film's_strain_energy_eV": 0.24, "film's_bonds_changed": "none", "gas's_atoms_from_its_centre_Å": "N 0.56 0.05 0.28; O -0.49 -0.04 -0.24", "film's_atoms_within_4_Å_of_that_centre": "H 0.66 -1.76 0.30; H 0.10 1.88 -0.76; H -1.77 0.58 1.24; H -1.01 -1.69 -1.42; H -0.78 -0.39 2.33; H -0.66 0.34 -2.51; C 0.57 -2.68 -0.28; C -1.50 0.44 2.28; H -2.21 1.53 -0.71; C -0.40 2.30 -1.62; H 0.01 1.97 2.07; C -0.42 -2.61 -1.42; H -1.24 -2.28 1.67; C -0.21 1.28 -2.86; H 3.08 0.92 -0.09; H 2.82 -0.71 -1.56; C -1.88 2.46 -1.21; C -0.82 1.73 2.75; H 0.70 -1.22 -3.05; H 2.00 1.23 2.51; H 0.10 -2.65 -2.38; C 2.74 -2.02 1.37; C 1.97 -3.06 -0.68; C -0.60 -3.13 1.94; C 1.11 0.78 -3.51; H 1.35 3.10 -1.76; H -1.93 3.25 -0.46; C 0.07 -3.78 0.71; C 3.13 -2.24 -0.06; C 3.63 -1.00 -0.88; C 1.33 -0.55 -3.62; C 0.59 -2.69 2.77; C 3.17 -0.95 2.08; C 1.89 0.59 3.37; C 3.94 0.23 -0.02"}}, "barrier_to_diffusion_eV": {"r²SCAN+rVV10": 1.2, "rev-vdW-DF2": 1.29, "PBE0-D3(BJ)": 1.16, "r²SCAN": 1.21}, "the_step_across_that_top_in_r²SCAN+rVV10": {"gas's_move_Å": 2.6, "film's_largest_move_Å": 0.7, "smallest_ring_found_that_the_gas_passes_through": "our search found none, but can miss a large one", "top_above_the_minima_on_its_two_sides,_at_the_relaxations'_settings_eV": [0.1, 0.58]}}, "cell 3": {"search": "The potential tried 71 windows and relaxed 12 hops among 30 sites, in 18,056 force calls. The path repeats after 10.3 Å. DFT was run at 1 of its 2 tops, and at 0 of rival paths. It found a dip beside the highest, and so searched on beyond that.", "highest_top": {"energy_above_the_free_gas_eV": {"r²SCAN+rVV10": 1.48, "rev-vdW-DF2": 1.56, "PBE0-D3(BJ)": 1.71, "r²SCAN": 1.77}, "r²SCAN+rVV10": {"it_is": "a converged saddle", "zero-point_energy_above_the_free_gas's_eV": 0.06, "gas's_wavenumbers_per_cm": [210, 230, 330, 450, 1780], "gas's_bonds_Å": [1.184], "nearest_contacts_Å": "N···H 1.56, O···H 1.91, N···H 2.07, O···H 2.17, O···C 2.49, N···C 2.52", "gas's_Bader_charge": -0.21, "gas's_share_of_its_free_spin": 0.96, "from_its_centre_to_the_untouched_film's_nearest_atom_Å": 1.38, "film's_largest_move_Å": "H 0.82", "film's_strain_energy_eV": 0.54, "film's_bonds_changed": "none", "gas's_atoms_from_its_centre_Å": "N -0.59 -0.19 -0.09; O 0.52 0.17 0.08", "film's_atoms_within_4_Å_of_that_centre": "H -0.71 -1.70 0.30; H -0.79 1.31 1.31; H 1.51 -1.36 -0.51; H -0.03 -0.72 1.98; C -0.08 1.88 -1.63; C -1.05 2.20 0.77; C -0.89 2.39 -0.55; C -0.07 -2.62 0.37; C 1.07 -2.35 -0.61; H -0.39 -1.86 -2.12; C -0.21 1.06 -2.67; C 0.54 -1.47 2.51; H -2.13 0.45 -2.06; H -1.20 0.65 2.81; C -1.46 0.26 -2.90; C 0.36 -2.63 -1.92; H -1.31 -0.82 -2.95; H 2.57 -1.31 1.70; C 0.13 -2.83 1.85; H 2.05 -0.03 2.75; H 1.91 2.59 -1.27; C 1.99 -1.10 2.61; H -1.94 -2.27 1.84; C 1.01 2.91 -1.82; H 1.89 -3.05 -0.52; H 1.80 0.74 -3.16; H 0.72 3.19 2.01; C -1.02 -3.72 -0.21; H -2.01 -3.29 -0.43; H 1.61 3.55 0.51; H 1.24 1.94 3.21; C 0.99 1.33 -3.62"}}, "barrier_to_diffusion_eV": {"r²SCAN+rVV10": 1.87, "rev-vdW-DF2": 1.93, "PBE0-D3(BJ)": 1.97, "r²SCAN": 1.9}, "the_step_across_that_top_in_r²SCAN+rVV10": {"gas's_move_Å": 4.2, "film's_largest_move_Å": 0.7, "smallest_ring_found_that_the_gas_passes_through": "C₂₆"}}, "cell 4": {"search": "The potential tried 71 windows and relaxed 26 hops among 23 sites, in 23,553 force calls. The path repeats after 14.4 Å. DFT was run at 2 of its 6 tops, and at 0 of rival paths.", "highest_top": {"energy_above_the_free_gas_eV": {"r²SCAN+rVV10": 1.21, "rev-vdW-DF2": 1.27, "PBE0-D3(BJ)": 1.38, "r²SCAN": 1.5}, "r²SCAN+rVV10": {"it_is": "a converged saddle", "zero-point_energy_above_the_free_gas's_eV": 0.05, "gas's_wavenumbers_per_cm": [200, 210, 260, 380, 1830], "gas's_bonds_Å": [1.176], "nearest_contacts_Å": "N···H 1.91, N···H 2.09, O···H 2.09, O···H 2.17, O···H 2.20, N···C 2.48", "gas's_Bader_charge": -0.14, "gas's_share_of_its_free_spin": 0.94, "from_its_centre_to_the_untouched_film's_nearest_atom_Å": 1.56, "film's_largest_move_Å": "H 0.73", "film's_strain_energy_eV": 0.63, "film's_bonds_changed": "none", "gas's_atoms_from_its_centre_Å": "N 0.34 -0.27 0.45; O -0.29 0.24 -0.40", "film's_atoms_within_4_Å_of_that_centre": "H -1.44 0.62 1.40; H 1.31 1.13 1.32; H -0.52 -2.16 0.28; H 1.45 1.50 -0.86; H -1.66 -0.68 -1.69; C 0.91 -1.24 -2.26; C -1.60 1.67 1.50; C -0.56 -2.41 1.33; C 2.24 0.99 -1.40; H 0.24 2.66 1.43; C 1.44 -2.21 -1.51; C 1.75 0.03 -2.51; C 2.31 1.11 1.70; H -2.07 -1.02 2.11; H 2.34 -1.99 -0.94; C -1.38 -1.85 2.25; C 3.26 0.37 -0.50; C -1.66 -0.89 -2.76; C -0.59 2.57 2.14; H 0.10 0.93 3.29; H -3.10 -1.39 -0.43; C -0.27 -1.42 -3.15; H -1.30 1.20 -2.98; H 1.20 0.64 -3.25; C 3.34 0.73 0.91; C -2.64 2.33 0.99; H -2.41 2.24 -1.70; H 0.05 -3.67 -0.85; H 2.77 1.79 -1.96; H -3.39 1.85 0.36; C 0.04 2.02 3.44"}}, "barrier_to_diffusion_eV": {"r²SCAN+rVV10": 1.34, "rev-vdW-DF2": 1.36, "PBE0-D3(BJ)": 1.2, "r²SCAN": 1.31}}, "cell 5": {"search": "The potential tried 71 windows and relaxed 14 hops among 41 sites, in 17,838 force calls. The path repeats after 10.6 Å. DFT was run at 1 of its 4 tops, and at 0 of rival paths.", "highest_top": {"energy_above_the_free_gas_eV": {"r²SCAN+rVV10": 0.9, "rev-vdW-DF2": 0.96, "PBE0-D3(BJ)": 1.06, "r²SCAN": 1.18}, "r²SCAN+rVV10": {"it_is": "a converged saddle", "zero-point_energy_above_the_free_gas's_eV": 0.04, "gas's_wavenumbers_per_cm": [110, 160, 230, 320, 1800], "gas's_bonds_Å": [1.181], "nearest_contacts_Å": "O···H 2.07, O···H 2.11, O···H 2.36, N···C 2.37, O···H 2.42, O···C 2.50", "gas's_Bader_charge": -0.17, "gas's_share_of_its_free_spin": 0.97, "from_its_centre_to_the_untouched_film's_nearest_atom_Å": 1.29, "film's_largest_move_Å": "H 0.85", "film's_strain_energy_eV": 0.53, "film's_bonds_changed": "none", "gas's_atoms_from_its_centre_Å": "N -0.46 0.37 -0.23; O 0.40 -0.32 0.20", "film's_atoms_within_4_Å_of_that_centre": "H 1.62 1.04 -0.77; H -0.66 -1.72 -0.96; C 1.08 1.81 -1.30; H -0.26 -0.81 2.41; C -0.97 -1.49 1.94; H 1.98 0.95 1.53; H -1.90 1.05 1.93; C 1.36 1.76 1.91; C 0.77 2.85 -0.48; C -2.23 -1.05 1.73; C -0.39 -2.62 -1.49; C -0.50 -2.76 1.48; C 0.98 2.87 1.02; H 1.83 0.65 -2.80; C 1.24 1.56 -2.79; H -1.12 3.22 0.75; C -2.61 0.30 2.31; H -3.40 0.83 -0.10; H -0.76 2.70 2.32; C -0.39 3.35 1.54; C -0.16 -2.50 -2.83; C -0.20 -1.28 -3.62; C 0.67 -3.33 1.85; H 0.93 -1.84 3.28; H 2.91 -1.66 1.97; C 1.13 1.86 3.25; C -1.38 -3.63 0.63; C -3.19 -1.99 1.21"}}, "barrier_to_diffusion_eV": {"r²SCAN+rVV10": 1.32, "rev-vdW-DF2": 1.38, "PBE0-D3(BJ)": 1.37, "r²SCAN": 1.34}, "the_step_across_that_top_in_r²SCAN+rVV10": {"gas's_move_Å": 4.9, "film's_largest_move_Å": 0.4, "smallest_ring_found_that_the_gas_passes_through": "C₂₁", "top_above_the_minima_on_its_two_sides,_at_the_relaxations'_settings_eV": [0.98, 1.28]}}}, "notes_on_the_results": {"doubts": ["The search in cell 1 stopped at its limit, so a lower path is more likely to have been missed there.", "In r²SCAN+rVV10 the gas stops in a dip beside cell 3's highest top, and the top beyond that dip wasn't found, so the value is only a lower bound for that path.", "In r²SCAN+rVV10 the gas reacts with the film on its way down from cell 4's highest top. That top is still counted, but the gas wouldn't stay whole on that path."]}, "run_times": ["r²SCAN+rVV10 relaxation and vibrations of the free gas, in VASP (2 atoms): 623 s on 16 vCPUs (Intel Xeon).", "single points in r²SCAN+rVV10, then rev-vdW-DF2, then r²SCAN, then PBE0-D3(BJ), in VASP, 16 runs (2 to 152 atoms): 379 to 3,692 s each on 16 vCPUs (AMD EPYC, Intel Xeon).", "r²SCAN+rVV10 relaxation of the film alone, in VASP, 10 runs (150 atoms): 154 to 358 s each on 16 vCPUs (AMD EPYC, Intel Xeon).", "the search for sites and paths with the learned potential PET-MAD-S 1.6, 4 runs (152 atoms): 3,892 to 10,751 s each on 16 vCPUs (AMD EPYC, Intel Xeon).", "r²SCAN+rVV10 relaxation of the gas at a site, in VASP, 24 runs (152 atoms): 244 to 2,160 s each on 16 vCPUs (AMD EPYC, Intel Xeon).", "r²SCAN+rVV10 search for the saddle at a top, in VASP, 22 runs (152 atoms): 680 to 3,468 s each on 16 vCPUs (AMD EPYC, Intel Xeon).", "r²SCAN+rVV10 relaxations from both sides of the highest top, in VASP, 6 runs (152 atoms): 893 to 3,972 s each on 16 vCPUs (AMD EPYC, Intel Xeon).", "single points in r²SCAN+rVV10, in VASP, 10 runs (150 atoms): 180 to 334 s each on 16 vCPUs (AMD EPYC, Intel Xeon).", "r²SCAN+rVV10 vibrations of the gas in the held film, in VASP, 10 runs (152 atoms): 815 to 1,774 s each on 16 vCPUs (AMD EPYC, Intel Xeon).", "the search for sites and paths with a learned potential, with no result as it ran out of memory: 6,201 s on 16 vCPUs (Intel Xeon).", "the search for sites and paths with the learned potential PET-MAD-S 1.6 (152 atoms): 8,706 s on 32 vCPUs (AMD EPYC)."]}